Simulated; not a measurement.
{"formula": "Ca2BiO2(AsO4)", "space_group": "Cmc2_1", "property": "lattice thermal conductivity", "of": {"temperature_K": 300}, "method": {"name": "the phonons' Boltzmann equation with three-phonon, four-phonon and isotope scattering, and wave-like tunnelling between branches, on forces from r²SCAN", "program": "The DFT code, phono3py 4.13 and FourPhonon 1.3, with our own scripts for the force constants", "known_error": "In our test of r²SCAN near 300 K on 44 crystals that are bonded in three dimensions, it lay typically 13% above single crystals' measured values and 50% above polycrystals', and one in ten was off by a factor of 2."}, "notes": ["The conductivity is a mean over directions, for the perfect lattice as it is at 0 K, whether or not that survives to this temperature.", "The force constants were fitted to the forces in 70 randomly displaced supercells, with Born charges found by perturbation theory with r²SCAN.", "The strongest bonds set the cubic forces' share, which says little of a loosely held atom.", "The carriers' medians are weighted by the heat that each mode carries, and that of the free path needn't be the product of the other two. These medians follow whichever modes still carry the heat, so more scattering can raise them.", "The carriers' speed along a direction is only its part that way, and the figures that name no direction are of the mean.", "Branches are counted from the lowest at each wavevector.", "The phonons' mesh has 270 wavevectors, and a listed mode's share of the heat is that of all its equivalent wavevectors together. The modes nearest Γ also stand for the longer waves that the mesh misses, so their shares, and those of the lowest frequencies, depend on the mesh.", "Tunnelling between branches is in the conductivity, and is left out of the shares of the heat and of the medians.", "The grains' walls are taken to scatter every phonon. The values by axis within one grain have the bulk crystal's tunnelling.", "An element's sites are numbered in the order in which the structure lists them.", "Wavevectors q are in the reciprocal axes of the conventional cell. After ≡ comes the shortest equivalent one.", "The vibrations are calculated without spin–orbit coupling, which can shift them with such heavy atoms.", "The remaining notes are on the crystal's structure and ground state.", "With spin–orbit coupling a gap in r²SCAN is usually too narrow, so it needn't be nearer the real one than the gap without."], "values": {"conductivity_W_per_m_K": 1.8, "conductivity_by_axis_W_per_m_K": {"a": 1.7, "b": 1.0, "c": 2.6}, "isotopically_pure_conductivity_W_per_m_K": 1.8, "conductivity_in_100_nm_grains_W_per_m_K": 1.4, "conductivity_by_axis_within_one_100_nm_grain_W_per_m_K": {"a": 1.4, "b": 0.91, "c": 2.0}, "frequency_below_which_heat_is_carried_in_100_nm_grains_cm-1": {"50%": 49, "90%": 341}, "percent_of_heat_by_the_lowest_three_branches_in_100_nm_grains": 61, "lattice_thermal_diffusivity_mm2_per_s": 0.81, "isochoric_heat_capacity_MJ_per_m3_K": 2.21, "heat_carriers": {"median_free_path_nm": 18, "median_speed_km_per_s": 2.4, "median_lifetime_ps": 7.9, "percent_of_heat_capacity_that_carries_half_the_heat": 0.6}, "heat_carriers_along_the_best_direction": {"median_speed_km_per_s": 2.0, "median_lifetime_ps": 7.1, "percent_of_heat_capacity_that_carries_half_the_heat": 0.39}, "heat_carriers_along_the_worst_direction": {"median_speed_km_per_s": 1.7, "median_lifetime_ps": 5.0, "percent_of_heat_capacity_that_carries_half_the_heat": 0.31}, "frequency_below_which_heat_is_carried_cm-1": {"50%": 45, "90%": 314}, "percent_of_heat_by_frequency_cm-1": {"0 to 50": 62, "50 to 100": 15, "100 to 150": 6, "150 to 200": 3, "200 to 250": 2, "250 to 300": 1, "300 to 350": 4, "350 to 400": 2, "over 400": 4}, "percent_of_heat_by_branch": {"1": 15, "2": 33, "3": 22, "4": 2, "5": 3, "6": 2, "7 to 60": 24}, "modes_that_carry_the_most_heat": [{"branch": 3, "at": "q = (0, 0, 1/9)", "equivalent_wavevectors": 2, "frequency_cm-1": 37, "speed_km_per_s": 5.2, "lifetime_ps": 24, "percent_of_heat": 6.7}, {"branch": 2, "at": "q = (1/5, 0, 1/9)", "equivalent_wavevectors": 4, "frequency_cm-1": 30, "speed_km_per_s": 2.9, "lifetime_ps": 31, "percent_of_heat": 5.3}, {"branch": 2, "at": "q = (0, 0, 1/9)", "equivalent_wavevectors": 2, "frequency_cm-1": 18, "speed_km_per_s": 2.6, "lifetime_ps": 55, "percent_of_heat": 3.9}, {"branch": 3, "at": "q = (1/5, 0, 1/9)", "equivalent_wavevectors": 4, "frequency_cm-1": 48, "speed_km_per_s": 4.0, "lifetime_ps": 12, "percent_of_heat": 3.8}, {"branch": 1, "at": "q = (0, 0, 1/9)", "equivalent_wavevectors": 2, "frequency_cm-1": 17, "speed_km_per_s": 2.5, "lifetime_ps": 53, "percent_of_heat": 3.6}, {"branch": 2, "at": "q = (1/5, 0, 0)", "equivalent_wavevectors": 2, "frequency_cm-1": 19, "speed_km_per_s": 2.6, "lifetime_ps": 43, "percent_of_heat": 3.5}, {"branch": 3, "at": "q = (1/5, 0, 0)", "equivalent_wavevectors": 2, "frequency_cm-1": 37, "speed_km_per_s": 4.7, "lifetime_ps": 13, "percent_of_heat": 3.5}, {"branch": 2, "at": "q = (1/5, 1/3, 1/9)", "equivalent_wavevectors": 8, "frequency_cm-1": 37, "speed_km_per_s": 2.5, "lifetime_ps": 13, "percent_of_heat": 3.4}], "heat_capacity_weighted_anharmonic_linewidth_percent_of_frequency": 3.4, "cubic_forces_at_classical_thermal_displacements_percent_of_harmonic": 16, "four_phonon_percent_of_heat_carrying_phonons_scattering": 13, "tunnelling_percent_of_conductivity": 20}, "structure": {"cell": {"a": 8.872, "b": 11.927, "c": 5.553}, "sites": [["Ca", "8b", 0.1973, 0.1061, 0], ["Bi", "4a", 0, 0.4099, 0.0096], ["As", "4a", 0, 0.1821, 0.4561], ["O", "4a", 0, 0.0522, 0.3276], ["O", "4a", 0, 0.1823, 0.7599], ["O", "8b", 0.1523, 0.4977, 0.7498], ["O", "8b", 0.1566, 0.2447, 0.344]], "relaxed_in": "r²SCAN", "starting_structure": "a measured one from the Crystallography Open Database"}, "ground_state": {"method": "r²SCAN", "program": "dft", "energy_above_hull_meV_per_atom": 0, "magnetic_order": "none"}, "notes_on_the_results": {"notes": ["The conductivity would be 14% higher without four-phonon scattering, and 1% lower in the relaxation-time approximation.", "Our own correction for the longest sound waves, which phono3py's mesh samples poorly, gives 13% of the conductivity.", "Tunnelling isn't calculated again for the mean values without four-phonon scattering, with one isotope of each element and in grains, but is held at 0.35 W/(m K).", "By the fitted force constants, the lowest optical mode at Γ is 69 cm⁻¹, moving the atoms mostly along a, with 72% of its kinetic energy on Bi and 15% on Ca; and the lowest mode of the waves that double the cell, at the zone-boundary point q = (1, 0, 0) ≡ (0, 1, 0), is 40 cm⁻¹, with 45% of its kinetic energy on Ca, 25% on As and 25% on O (11% on O1 and 10% on O4).", "A separate calculation of its harmonic spectrum, by frozen waves, found no imaginary mode at its own wavevectors.", "The remaining notes are on the crystal's structure and ground state.", "Without spin–orbit coupling, a wide gap in r²SCAN of an oxide of Bi is typically within about 10% of the measured edge of absorption."]}, "run_times": {"this_property": ["Drawing of randomly displaced supercells: 2 s on 4 vCPUs (AMD EPYC).", "r²SCAN single point, 66 runs: from 10 s (100 atoms, 2 k-points) to 31 s (100 atoms, 2×2×2 k-mesh) on 16 vCPUs (AMD EPYC), summing to 17 min.", "r²SCAN single point, 8 runs: from 19 s to 27 s (both of those: 60 atoms, 4 k-points) on 4 vCPUs (AMD EPYC), summing to 3.1 min.", "r²SCAN DFPT permittivity and Born charges with their ground state (20 atoms, 36 k-points, further k-points of its own for the field's response): 17 s on 16 vCPUs (AMD EPYC).", "phono3py and FourPhonon, phonon Boltzmann transport with three-phonon scattering and randomly sampled four-phonon processes, after a fit of force constants to given forces (20 atoms, 270 three-phonon q-points): 4.9 min on 16 vCPUs (Intel Xeon).", "Together these used 6.2 vCPU-hours."]}}